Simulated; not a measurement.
{"formula": "CuNiF4", "space_group": "P2_1/c", "property": "electronic permittivity and Born charges", "method": {"name": "HSE06 perturbation theory, with the ions held, on the structure from r²SCAN+U (U = 2.4 eV on Ni), in its magnetic order", "program": "dft", "known_error": "In our tests of HSE06 on 15 magnetic insulators, beside four in which it gave no value or didn't finish, the electronic permittivity was typically 6% from the measured one, and no crystal's mean error was much over 10%, except in two compounds of Eu, whose values were 20 and 51% too high."}, "notes": ["The indices and the reflectance, at normal incidence, hold well below the gap and above the vibrations, and the polarisability is by Clausius and Mossotti's relation. A single permittivity is a mean over directions, and the single index and the reflectance follow from the mean electronic permittivity. The principal indices are listed lowest first, and the birefringence is their spread.", "Tensors have x along a and y in the plane of a and b, and a Born tensor is that of the atom at its site's listed position, with a row for each direction of the field. An element's sites are numbered in the structure's order.", "The structure's stability wasn't tested in HSE06.", "The remaining notes are on the crystal's structure and ground state.", "r²SCAN+U can choose the wrong magnetic order, or give one to a crystal that really has none."], "caution": "Some of these results are doubtful; see the notes after them.", "values": {"electronic_permittivity": 2.5, "refractive_index": 1.58, "principal_refractive_indices": [1.561, 1.579, 1.604], "birefringence": 0.043, "reflectance_below_the_gap": 0.051, "electronic_polarisability_Å3_per_formula_unit": 5.35, "electronic_permittivity_tensor": [[2.56, 0, 0.04], [0, 2.49, 0], [0.04, 0, 2.45]], "born_charges_e": [{"site": "Cu", "mean": 2.2, "tensor": [[2.29, 0.2, 0.06], [0.19, 2.21, -0.18], [0.12, -0.19, 2.09]]}, {"site": "Ni", "mean": 2.19, "tensor": [[2.21, 0.1, 0.08], [0.06, 2.13, -0.15], [0.03, -0.06, 2.22]]}, {"site": "F1", "mean": -1.1, "tensor": [[-1.17, 0.48, 0.01], [0.47, -1.13, -0.21], [-0.01, -0.21, -0.99]]}, {"site": "F2", "mean": -1.1, "tensor": [[-1.08, -0.36, -0.08], [-0.36, -1.04, 0.25], [-0.06, 0.25, -1.16]]}]}, "structure": {"cell": {"a": 5.467, "b": 4.605, "c": 5.699, "beta": 110.53}, "sites": [["Cu", "2a", 0, 0, 0], ["Ni", "2d", 0.5, 0, 0.5], ["F", "4e", 0.1611, 0.2068, 0.3795], ["F", "4e", 0.3448, 0.696, 0.6621]], "relaxed_in": "r²SCAN+U (U = 2.4 eV on Ni)", "starting_structure": "a guess, made by putting other elements into another crystal's structure, and relaxing or resizing it with learned potentials"}, "ground_state": {"method": "r²SCAN+U", "program": "dft", "energy_above_hull_meV_per_atom": 6, "magnetic_order": "antiferromagnetic"}, "notes_on_the_results": {"notes": ["Where the gap without exact exchange is narrow or closed, as it is here, HSE06's electronic permittivity can be far off.", "The remaining notes are on the crystal's structure and ground state.", "The crystal has moments on Cu, which has no U, and in our tests on such compounds the gap in r²SCAN+U was typically a third of HSE06's."]}, "run_times": {"this_property": ["HSE06 single point (12 atoms, 60 k-points, spin-polarised): 72 s on 16 vCPUs (Intel Xeon).", "HSE06 DFPT permittivity and Born charges with their ground state (12 atoms, 60 k-points, further k-points of its own for the field's response, spin-polarised): 3.9 min on 32 vCPUs (AMD EPYC).", "Together these used 2.4 vCPU-hours."]}}